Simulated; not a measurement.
{"formula": "Sc7C2Cl10", "space_group": "C2/m", "property": "magnetic moments under pressure", "method": {"name": "r²SCAN, from cells of slightly less and more volume with the shape and atoms relaxed, at 0 K", "program": "dft", "known_error": "In our tests of r²SCAN on three strongly magnetic metals, the net moment's fall with pressure was within 12% of the measured one in two of them, but three times too small in YFe₂, and in 29 crystals whose d ln m/d ln V was 1 or more, another meta-GGA found no magnetic order in half, and typically differed by a factor of two in the rest."}, "notes": ["The remaining notes are on the crystal's structure and ground state.", "Without a U, r²SCAN can turn an insulating oxide or halide with moments into a metal.", "r²SCAN can give a metal moments that are too large, or that the real one lacks, and can choose the wrong order."], "caution": "The crystal's structure or ground state is in some doubt; see the notes after the results.", "structure": {"cell": {"a": 18.794, "b": 3.508, "c": 11.923, "beta": 100.05}, "sites": [["Sc", "2a", 0, 0, 0], ["Sc", "4i", 0.1817, 0, 0.5073], ["Sc", "4i", 0.3006, 0, 0.7212], ["Sc", "4i", 0.3433, 0, 0.2693], ["C", "4i", 0.2604, 0, 0.3753], ["Cl", "4i", 0.0743, 0, 0.6274], ["Cl", "4i", 0.1215, 0, 0.1352], ["Cl", "4i", 0.215, 0, 0.8718], ["Cl", "4i", 0.4035, 0, 0.6138], ["Cl", "4i", 0.4516, 0, 0.1204]], "relaxed_in": "r²SCAN", "starting_structure": "a calculated one from the Materials Project"}, "values": {"log_moment_slope_with_log_volume": null, "hydrostatic_bulk_modulus_GPa": 33.8}, "ground_state": {"method": "r²SCAN", "program": "dft", "energy_above_hull_meV_per_atom": 4, "magnetic_order": "antiferromagnetic"}, "notes_on_the_results": {"notes": ["With 2% less and more volume (steps of 0.02 in ln V), and the shape and atoms relaxed, in the same magnetic order, the pressure changes by +0.75 and −0.60 GPa, which is a bulk modulus of 33.8 GPa. Each 1% of volume changes a by 0.33%, b by 0.18% and c by 0.48%, and the angles too.", "The moments are too weak for a slope, at 0.027 μB per atom. From the squeezed cell to the stretched one, the integral of the spin density's size is 0.027, 0.027 and 0.027 μB per atom.", "The remaining notes are on the crystal's structure and ground state.", "In its magnetic order, a distortion shifts atoms by up to 0.08 Å, which is averaged out in the structure that is given."]}, "run_times": {"this_property": ["r²SCAN relaxation in a fixed cell, 4 runs (76 atoms, 72 k-points, spin-polarised): from 12 min (3 steps) to 20 min (5 steps) on 16 vCPUs (AMD EPYC), summing to 64 min.", "r²SCAN relaxation in a fixed cell, 7 runs (76 atoms, 72 k-points, spin-polarised): from 7.6 min (3 steps) to 18 min (5 steps) on 32 vCPUs (AMD EPYC), summing to 83 min.", "Together these used 62 vCPU-hours."]}}